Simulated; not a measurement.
{"formula": "KBa3US6", "space_group": "R-3c", "property": "band gap", "method": {"name": "HSE06, without phonons or spin–orbit coupling", "program": "dft", "known_error": "We have no test on such magnets, and in our tests on four magnetic dioxides of actinides HSE06 missed the measured gap by 0.3 eV on average."}, "notes": ["Spin–orbit coupling, which is left out, splits a partly filled f shell, and may change this gap markedly.", "Coordinates of k are in the reciprocal axes of the conventional cell.", "The remaining notes are on the crystal's structure and ground state.", "A partly filled 5f shell has several states in r²SCAN, and a calculation can end in one that is up to 0.1 eV per atom above the lowest, with another gap and another ranking of the magnetic orders.", "The ground state's moments on uranium are the spins alone, without the orbital moments that spin–orbit coupling brings. The real moments on uranium, and their order, may be quite different, or they may vanish.", "r²SCAN puts the filled 5f levels of uranium too high and the empty ones too low, so the real gap may be much wider than r²SCAN's.", "r²SCAN+rVV10 can choose the wrong magnetic order, or give one to a crystal that really has none."], "values": {"band_gap_eV": 2.73, "gap_type": "direct", "valence_top_at": "zone-boundary point k = (0, 0.5, 1)", "conduction_bottom_at": "zone-boundary point k = (0, 0.5, 1)", "least_direct_gap_eV": 2.73, "band_gap_with_spin_orbit_eV": null}, "structure": {"cell": {"a": 12.101, "c": 15.059}, "sites": [["K", "6a", 0, 0, 0.25], ["Ba", "18e", 0.368, 0, 0.25], ["U", "6b", 0, 0, 0], ["S", "36f", 0.0269, 0.1901, 0.4003]], "relaxed_in": "r²SCAN+rVV10", "starting_structure": "a guess, made by putting other elements into another crystal's structure, and relaxing or resizing it with learned potentials"}, "ground_state": {"method": "r²SCAN+rVV10", "program": "dft", "energy_above_hull_meV_per_atom": 0, "band_gap_eV": 1.49, "band_gap_with_spin_orbit_eV": 1.25, "magnetic_order": "antiferromagnetic"}, "notes_on_the_results": {"notes": ["HSE06 with spin–orbit coupling isn't set up here for magnets. The change that the coupling makes in r²SCAN+rVV10 would leave a gap of 2.50 eV, but what it does to this partly filled shell there needn't hold in HSE06.", "The remaining notes are on the crystal's structure and ground state.", "The spins lie 7.4 Å or more apart and hardly couple, so they would be paramagnetic at all but the lowest temperatures."]}, "run_times": {"this_property": ["HSE06 single point with band energies (22 atoms, 3×3×3 k-mesh, bands at 4 k-points, spin-polarised): 15 min on 16 vCPUs (AMD EPYC).", "HSE06 single point with band energies (22 atoms, 3×3×3 k-mesh, bands at 4 k-points, spin-polarised): 7.5 min on 32 vCPUs (Intel Xeon).", "PBEsol+U single point, 2 runs (22 atoms, 4 k-points, spin-polarised): 23 to 38 s each on 4 vCPUs.", "PBEsol+U search for the lowest filling of the orbitals (22 atoms, 4 k-points, spin-polarised, light settings): 20 s on 4 vCPUs (AMD EPYC).", "Together these used 8.1 vCPU-hours."]}}